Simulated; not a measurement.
{"formula": "Ag25Bi3O18", "space_group": "P-3", "property": "point defect", "of": {"defect": "S on O's site", "site": ["O", "6g", 0.0756, 0.1715, 0.7032]}, "method": {"name": "r²SCAN supercell at one k-point, searched from several starting structures in PBEsol, corrected for its size, and set against HSE06's band edges", "program": "VASP 6.6.1, with our DFT code for the band edges and the permittivity, and pydefect 0.10.1 for the correction", "known_error": "This sort of defect wasn't checked systematically, but donors' levels deeper than 0.1 eV were 0.4 eV from measured ones on average, and anion vacancies' 0.6 eV; formation energies were 0.5 eV off for Schottky and Frenkel pairs, nearly all in halides, and a like calculation of neutral oxygen vacancies was 0.8 eV off."}, "notes": ["An electron that might trap itself beside it wasn't sought. Only the nearest neighbours are listed, so longer bonds may be left out.", "The remaining notes are on the crystal's structure and ground state.", "r²SCAN puts Cu's and Ag's filled d levels too high, so such a compound's gap is typically 0.8 to 1.5 eV too narrow, and can close."], "caution": "Some of these results are doubtful; see the notes after them.", "structure": {"cell": {"a": 11.59, "c": 6.276}, "sites": [["Ag", "1a", 0, 0, 0], ["Ag", "3e", 0.5, 0, 0], ["Ag", "3f", 0.5, 0, 0.5], ["Ag", "6g", 0.0186, 0.2676, 0.1551], ["Ag", "6g", 0.0501, 0.7439, 0.3382], ["Ag", "6g", 0.234, 0.4831, 0.7465], ["Bi", "1b", 0, 0, 0.5], ["Bi", "2d", "1/3", "2/3", 0.2315], ["O", "6g", 0.0756, 0.1715, 0.7032], ["O", "6g", 0.1564, 0.4646, 0.0556], ["O", "6g", 0.1835, 0.6742, 0.4451]], "relaxed_in": "r²SCAN", "starting_structure": "a measured one from the Crystallography Open Database"}, "values": {"stable_charges": null, "transition_levels": null, "formation_energy_with_fermi_level_at_valence_band_top_eV": null, "formation_energy_with_fermi_level_in_mid_gap_eV": null}, "ground_state": {"method": "r²SCAN", "program": "our DFT code", "energy_above_hull_meV_per_atom": 0, "magnetic_order": "none"}, "notes_on_the_results": {"notes": ["Charges from +2 to −2 were calculated, in a supercell of 92 atoms whose images lie 11.6 Å apart. There, at one mean-value k-point, away from Γ, VASP relaxed 22 defect structures with PBEsol, and then, with r²SCAN, the best at each charge that the defect held. A relaxation stops, often at its first step in the second functional, once it is predicted to gain under 4 meV more in the first or 8 meV in the second, and that gain is counted. One that runs out of steps may have up to 50 meV left. The size correction (after Kumagai and Oba) uses a static permittivity taken as 14.0 to 14.9 by axis. In our DFT code's perturbation theory with r²SCAN a polar vibration is too near zero in frequency to fix the permittivity, and that vibration is taken as real and very soft. That functional gives this crystal a direct gap of only 0.43 eV, so the permittivity is a rough one, from a coarse k-mesh that avoids the points of high symmetry. Of three sites it is on the one that is lowest at a charge of 0, by 0.19 and 0.40 eV in PBEsol. Its other charges were started only there, and on another site its levels may differ.", "The band edges are HSE06's, by our DFT code, 1.1 eV apart. Aligned by the mean electrostatic potential, HSE06's valence-band top lies 0.62 eV below r²SCAN's, and its conduction-band bottom 0.12 eV above r²SCAN's, whose gap is 0.35 eV with the supercell's settings. These values leave out spin–orbit coupling, which hardly changes the ground state's gap. Unless it is said below, a deep level stays put while those edges move, so its depth changes by that edge's shift.", "The defect's levels aren't settled, since not every starting structure settled in the search for a distortion that traps a hole there.", "What follows is what came out all the same, and none of it is settled. As the Fermi level rises through the gap, the defect's charge goes from +1 to 0. (+1/0) lies 0.60 eV above the valence-band top and 0.49 eV below the conduction-band bottom.", "At a charge of 0, it has 4 Ag at 2.33 to 2.69 Å and 1 Bi at 2.74 Å, where O had 3 Ag at 2.13 to 2.54 Å and 1 Bi at 2.15 Å, and lies 0.7 Å off the site. At a charge of +1, with one unpaired electron and 52% of the atoms' spin on one Ag and two O, it has 4 Ag at 2.32 to 2.67 Å and 1 Bi at 2.74 Å, where O had 3 Ag at 2.13 to 2.54 Å and 1 Bi at 2.15 Å, and lies 0.8 Å off the site.", "At a charge of −2 it can rearrange, but the best such structure that was found misses being stable by 0.60 eV where it comes nearest: it has 3 Ag at 2.32 to 2.53 Å and 1 Bi at 2.79 Å, where O had 3 Ag at 2.13 to 2.54 Å and 1 Bi at 2.15 Å, and lies 0.3 Å off the site.", "Formation energy, not settled: 5.79 eV with the Fermi level in mid-gap (5.24 eV at the valence-band top and 5.84 eV at the conduction-band bottom), with chemical potentials, counted from the elements at 0 K, of −5.54 eV for S and −0.38 eV for O, in equilibrium with solid Ag₅BiO₄ from the Materials Project, solid Ag₃O from the Materials Project and solid Bi₂O₂(SO₄) from OQMD. By these energies the crystal can't form from O₂ at 1000 K and 1 bar (−1.10 eV for O), so the growth that needs the least of that gas is taken, whether or not it is the best.", "At a charge of 0 the defect can capture a hole from the valence-band top, which frees 0.60 eV. Its luminescence isn't settled, since with the atoms held the charge of +1 didn't stay on the defect, so these numbers are only for information. The atoms then move, by 6.6 amu^½ Å in mass-weighted distance, and give 0.12 eV to phonons, so the emission peaks at 0.48 eV. Of that relaxation, 0.05 eV is the correction for the cell's size, mostly for the ions' polarisation beyond it. The motion and its forces are only those within the cell. They relax too little within the cell for the phonons' energy to be told from noise, but by a classical estimate the band is 0.19 eV wide at half its height at 300 K. As it came, that energy is 17 meV, for a Huang–Rhys factor of 7.2, which is only for information. The two states' parabolas cross 0.47 eV up, which is the classical barrier to capture without light. Any error in HSE06's gap passes into these energies.", "Not every starting structure settled in the search for a distortion that traps a hole at a charge of 0, so a lower state at a charge of +1 may have been missed.", "The remaining notes are on the crystal's structure and ground state.", "The ground state's band edges weren't searched for again with spin–orbit coupling, so its gap with that may be too wide."]}, "run_times": {"this_property": ["Our DFT code, r²SCAN single point (46 atoms, 16 k-points): 36 s on 4 vCPUs (Intel Xeon 6975P-C).", "Our DFT code, HSE06 single point with band energies (46 atoms, 9 k-points, bands at 1 k-point): 2.6 min on 32 vCPUs (AMD EPYC).", "Our DFT code, r²SCAN single point with band energies (46 atoms, 36 k-points, bands at 4 k-points): 46 s on 4 vCPUs (AMD EPYC 9R45).", "Our DFT code, r²SCAN DFPT permittivity and Born charges with their ground state (46 atoms, 16 k-points): 35 min on 16 vCPUs (AMD EPYC).", "Our DFT code, r²SCAN DFPT Γ-point phonons with their ground state (46 atoms, 16 k-points): 11 h on 16 vCPUs (AMD EPYC).", "pydefect, finite-size charge corrections, 23 runs: 2 to 3 s each on 4 vCPUs (AMD EPYC), summing to 57 s.", "Its runs, timed or not, include those on the perfect crystal, and any on an element, but not those behind its hull of competing phases."]}}